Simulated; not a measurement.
{"formula": "Fr2MnSe2", "space_group": "Ibam", "property": "electric field gradients and quadrupole couplings", "method": {"name": "r²SCAN+rVV10", "program": "dft", "known_error": "In our tests on 74 crystals, none a known magnet or with a U, 83 quadrupole couplings lay typically 10% from the measured ones, but small ones can be far off, and in four salts with nearly degenerate d orbitals Fe's Mössbauer splittings were mostly 1.6 to 3 times too large."}, "notes": ["The gradients are for atoms at rest. Vzz is the tensor's principal value of largest size. A coupling is the size of eQVzz/h, for the isotope's tabulated quadrupole moment Q (Stone, IAEA, INDC(NDS)-0833, 2021).", "We haven't compared a gradient at Fr with measurement, so the known error doesn't cover it.", "The gradients are those of the magnetic state, whose order, uneven filling of the orbitals or slight distortion can give a site a gradient or an asymmetry that the structure's symmetry forbids. Where it makes a site's atoms differ, the largest is given. An NQR line leaves out the hyperfine field of that order, which would split it.", "The values leave out spin–orbit coupling.", "The remaining notes are on the crystal's structure and ground state.", "Nearly all the compounds of Fr from which the hull is built are copies of like elements' compounds, so a missing competing phase is likelier than usual.", "Without a U, the gap in r²SCAN+rVV10 of a compound with moments on an open d shell can be several times too narrow.", "r²SCAN+rVV10 can choose the wrong magnetic order, or give one to a crystal that really has none."], "structure": {"cell": {"a": 7.63, "b": 14.608, "c": 6.661}, "sites": [["Fr", "8j", 0.1627, 0.3496, 0], ["Mn", "4a", 0, 0, 0.25], ["Se", "8j", 0.1767, 0.0949, 0]], "relaxed_in": "r²SCAN+rVV10", "starting_structure": "a guess, made by putting other elements into another crystal's structure, with its cell estimated from like compounds, by learned potentials and a fit to DFT's volumes"}, "values": {"sites": {"Fr": {"Vzz_1e21_V_per_m2": -9.63, "asymmetry": 0.14}, "Mn": {"Vzz_1e21_V_per_m2": -1.84, "asymmetry": 0.26, "Vzz_axis": "along c", "isotope": "55Mn", "quadrupole_coupling_size_MHz": 14.7, "highest_NQR_line_MHz": 4.34}, "Se": {"Vzz_1e21_V_per_m2": -5.5, "asymmetry": 0.05}}}, "ground_state": {"method": "r²SCAN+rVV10", "program": "dft", "energy_above_hull_meV_per_atom": 0, "magnetic_order": "antiferromagnetic"}, "notes_on_the_results": {"notes": ["By Löwdin's projections, Mn's d orbitals hold 5.42 electrons, and dxy + dx²−y² − (dxz + dyz)/2 − dz² is −0.02, with z along the axis of Vzz. These counts move charge from anions to cations, so they compare only between sites with like neighbours, and to about 0.03 electron. A positive imbalance makes Vzz more positive, but uneven p orbitals, which aren't counted, often outweigh it."]}, "run_times": {"this_property": ["r²SCAN+rVV10 single point with electric field gradients (20 atoms, 60 k-points, spin-polarised): 87 s on 16 vCPUs (Intel Xeon).", "r²SCAN+rVV10 single point (20 atoms, 60 k-points, spin-polarised): 1.8 min on 16 vCPUs (Intel Xeon).", "Together these used 53 vCPU-minutes."]}}